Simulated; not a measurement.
{"formula": "AgBi2CuO2Se2", "space_group": "P-4m2", "property": "second-order optical susceptibility", "method": {"name": "r²SCAN perturbation theory to third order, for the electrons at low frequency with the ions held", "program": "The DFT code, with our own scripts for the figures over directions", "known_error": "In our tests on CdTe, ZnGeP₂, GaAs and ZnO, whose gaps in r²SCAN are under 1.5 eV, the largest entries were 1.2, 1.2, 1.35 and 3.2 times those measured with infrared light (ZnO's by Zu et al., arXiv:2304.14532), and a smaller entry was far rougher."}, "notes": ["The response has local fields but no excitons, and keeps r²SCAN's own gap, which is about 0.8 eV on its k-mesh, though a mesh can miss the band edges.", "d is half of χ⁽²⁾, in Voigt's notation with x, y and z along a, b and c. Symmetry, and Kleinman's at low frequency, gives the entries that aren't listed, and all change sign in the inverted crystal.", "A powder's d is Kurtz and Perry's root mean square over orientations, which ignores phase matching. The largest d is a size, without its sign.", "Miller's ratio is the powder's d over the cube of the mean linear susceptibility.", "Copper's filled 3d levels lie too high in r²SCAN, which often makes the gap far too narrow, so the electrons' response may be several times too large.", "If spin–orbit coupling, which this response leaves out, makes the real gap narrower than r²SCAN's is without it, the electrons' response is probably larger, and if it closes or inverts the gap these values don't hold.", "The tests that give the known error had no compound of Bi.", "The remaining notes are on the crystal's structure and ground state.", "r²SCAN binds monovalent Cu in oxides too weakly against divalent Cu and the metal, by about 0.1 eV for each Cu atom in our test against measurement. So it makes Cu₂O unstable against CuO and Cu, though the real one is stable.", "The ground state's two gaps alone don't show whether spin–orbit coupling has inverted the bands.", "r²SCAN puts Cu's and Ag's filled d levels too high, so such a compound's gap is typically 0.6 to 1.1 eV too narrow, and can close.", "With spin–orbit coupling a gap in r²SCAN is usually too narrow, unless the bands are inverted, so it needn't be nearer the real one than the gap without."], "caution": "Some of these results are doubtful; see the notes after them.", "values": {"powder_d_pm_per_V": 11.5, "largest_d_with_pump_and_harmonic_polarised_alike_pm_per_V": 15.7, "light_polarised_for_that_d": "at θ = 55° from z and φ = 0° from x", "d_pm_per_V": {"d31": 13.6}, "refractive_indices_for_light_polarised": {"across c": 3.504, "along c": 3.3}, "miller_ratio_pm_per_V": 0.009}, "structure": {"cell": {"a": 3.949, "c": 9.36}, "sites": [["Ag", "1a", 0, 0, 0], ["Bi", "2g", 0, 0.5, 0.367], ["Cu", "1b", 0.5, 0.5, 0], ["O", "1c", 0.5, 0.5, 0.5], ["O", "1d", 0, 0, 0.5], ["Se", "2g", 0, 0.5, 0.8104]], "relaxed_in": "r²SCAN", "starting_structure": "a calculated one from the Open Quantum Materials Database"}, "ground_state": {"method": "r²SCAN", "program": "dft", "energy_above_hull_meV_per_atom": 27, "magnetic_order": "none"}, "notes_on_the_results": {"notes": ["A vibration at Γ is imaginary, at 46i cm⁻¹, so in r²SCAN the crystal would distort, unless zero-point motion or heat holds it. The values are for the structure as it stands."]}, "run_times": {"this_property": ["r²SCAN DFPT Raman tensors and χ⁽²⁾ with their ground state (8 atoms, 108 k-points, 1,176-point k-mesh for the density and further k-points of its own for the field's response): 12 min on 16 vCPUs (Intel Xeon)."]}}